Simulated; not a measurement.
{"formula": "MgHg3Se4", "space_group": "I-42m", "property": "Seebeck coefficient against doping and temperature", "of": {"carriers": "holes"}, "method": {"name": "Boltzmann equation at a constant relaxation time, on r²SCAN's bands with spin–orbit coupling and without rVV10", "program": "The DFT code and BoltzTraP2 26.3.1", "known_error": "In our tests on 18 doped crystals with gaps under 1 eV in r²SCAN, it missed 76 measured coefficients by 24 μV/K in the median, and nine in ten by under 100."}, "notes": ["BoltzTraP2 interpolated the bands from 141 k-points that symmetry leaves distinct, and misses further points near the edges by about 1 meV.", "The undoped values hang on the gap, and the coefficient above all on the assumption that electrons and holes have the same relaxation time. At 300 K they hold only for a perfect crystal, since a real one's defects can outnumber so few carriers.", "Each mass is that of one parabolic band with as many holes and the same conductivity or Seebeck coefficient. Those are of the holes alone, and count the undoped crystal's own among them.", "The values without an axis are for grains of all orientations side by side.", "While one sign of carrier conducts, the coefficient depends on how the relaxation time changes with energy, and not on its length. The second set of values has scattering in proportion to the density of states, which in doped crystals missed measurements by more, nearly always falling short, and sometimes had the wrong sign.", "Doping only moves the Fermi level in the static crystal's bands, which is crude at 10²¹ per cm³. Phonon drag and polarons are left out, and whether the crystal can be so doped or so heated isn't calculated."], "caution": "Some of these results are doubtful; see the notes after them.", "structure": {"cell": {"a": 6.089, "c": 12.171}, "sites": [["Mg", "2a", 0, 0, 0], ["Hg", "2b", 0, 0, 0.5], ["Hg", "4d", 0, 0.5, 0.25], ["Se", "8i", 0.2431, 0.2431, 0.1218]], "relaxed_in": "r²SCAN+rVV10", "starting_structure": "a calculated one from the Alexandria database"}, "values": {"net_doping_per_cm3": [1e+18, 1e+19, 1e+20, 1e+21], "seebeck_coefficient_microvolt_per_K": {"300 K": [504, 319, 144, 56], "600 K": [-98, 358, 238, 105], "900 K": [-111, 79, 292, 142]}, "seebeck_coefficient_with_scattering_by_density_of_states_microvolt_per_K": {"300 K": [-124, 246, 94, 23], "600 K": [-198, -293, 95, 48], "900 K": [-111, -170, -170, 62]}, "seebeck_coefficient_by_axis_microvolt_per_K": {"a": {"300 K": [504, 318, 144, 56], "600 K": [-101, 356, 238, 104], "900 K": [-112, 75, 291, 141]}, "c": {"300 K": [505, 319, 144, 57], "600 K": [-92, 361, 239, 106], "900 K": [-108, 87, 293, 142]}}, "conductivity_over_relaxation_time_1e18_per_ohm_m_s": {"300 K": [0.034, 0.34, 3.3, 28], "600 K": [0.21, 0.34, 3.1, 28], "900 K": [0.99, 0.72, 3.0, 27]}, "conductivity_over_relaxation_time_by_axis_1e18_per_ohm_m_s": {"a": {"300 K": [0.034, 0.34, 3.3, 28], "600 K": [0.22, 0.34, 3.1, 28], "900 K": [1.0, 0.73, 3.0, 27]}, "c": {"300 K": [0.034, 0.33, 3.2, 28], "600 K": [0.2, 0.34, 3.1, 28], "900 K": [0.95, 0.7, 3.0, 27]}}, "undoped_seebeck_coefficient_microvolt_per_K": {"300 K": -340, "600 K": -172, "900 K": -123}, "undoped_seebeck_coefficient_with_scattering_by_density_of_states_microvolt_per_K": {"300 K": -345, "600 K": -156, "900 K": -103}, "undoped_seebeck_coefficient_by_axis_microvolt_per_K": {"a": {"300 K": -341, "600 K": -173, "900 K": -124}, "c": {"300 K": -337, "600 K": -170, "900 K": -121}}, "undoped_conductivity_over_relaxation_time_1e18_per_ohm_m_s": {"300 K": 0.013, "600 K": 0.31, "900 K": 1.1}, "undoped_conductivity_over_relaxation_time_by_axis_1e18_per_ohm_m_s": {"a": {"300 K": 0.013, "600 K": 0.32, "900 K": 1.1}, "c": {"300 K": 0.012, "600 K": 0.3, "900 K": 1.0}}, "undoped_carriers_of_each_sign_per_cm3": {"300 K": 2.1e+16, "600 K": 7.4e+17, "900 K": 3.4e+18}, "fermi_level_below_the_valence_band_top_eV": {"300 K": [-0.09, -0.03, 0.06, 0.25], "600 K": [-0.22, -0.12, 0.02, 0.23], "900 K": [-0.31, -0.22, -0.05, 0.2]}, "conductivity_mass_in_electron_masses": {"300 K": [0.83, 0.83, 0.87, 1.0], "600 K": [0.9, 0.9, 0.92, 1.0], "900 K": [0.96, 0.96, 0.97, 1.0]}, "seebeck_mass_in_electron_masses": {"300 K": [1.2, 1.2, 1.2, 1.9], "600 K": [1.4, 1.4, 1.4, 1.9], "900 K": [1.6, 1.6, 1.6, 1.9]}, "highest_power_factor_over_relaxation_time_1e10_W_per_m_K2_s": {"300 K": 8.9, "600 K": 31, "900 K": 54}, "doping_at_that_power_factor_per_cm3": {"300 K": 1e+21, "600 K": 1e+21, "900 K": 1e+21}, "seebeck_coefficient_at_that_power_factor_microvolt_per_K": {"300 K": 56, "600 K": 105, "900 K": 142}, "with_a_coefficient_of_at_least_100_microvolt_per_K": {"highest_power_factor_over_relaxation_time_1e10_W_per_m_K2_s": {"300 K": 6.9}, "doping_at_that_power_factor_per_cm3": {"300 K": 2e+20}, "seebeck_coefficient_at_that_power_factor_microvolt_per_K": {"300 K": 101}}, "gap_of_these_bands_eV": 0.25}, "ground_state": {"method": "r²SCAN+rVV10", "program": "dft", "energy_above_hull_meV_per_atom": 36, "magnetic_order": "none"}, "notes_on_the_results": {"notes": ["The undoped crystal's own electrons and holes change the coefficient by 10 μV/K or more up to 10¹⁹ per cm³ at 600 K and up to 10²⁰ at 900 K, and the second set's often at heavier doping and lower temperature too. Those values, of which some even have their sign reversed, hang on the gap, and on giving electrons and holes the same relaxation time. r²SCAN usually makes a gap too narrow. HSE06 gives these bands a gap of 0.69 eV.", "The bands have a gap of 0.25 eV, against a gap of 0.34 eV without spin–orbit coupling.", "Within 0.3 eV of their top, the valence bands have maxima at Γ (one valley, shared by 2 bands) and at Γ (one valley, 0.27 eV lower).", "The highest power factor is sought among the dopings of 10¹⁷ to 10²¹ per cm³ that give the coefficient the carriers' own sign, and leave the Fermi level within 0.5 eV of the gap. At 300, 600 and 900 K it is still rising at one of those limits. At 300 K its coefficient is under 100 μV/K in size, so the carriers' own conduction of heat would leave a poor thermoelectric.", "The remaining notes are on the crystal's structure and ground state.", "In r²SCAN+rVV10, a gap as narrow as this crystal's is often half the real one, or less."]}, "run_times": {"this_property": ["r²SCAN single point, 2 runs (8 atoms): 8 s (75 k-points) and 12 s (200 k-points) on 4 vCPUs (AMD EPYC).", "r²SCAN single point with band energies, 3 runs (8 atoms, 5×5×5 k-mesh): from 8 s (bands at 3 k-points) to 18 s (bands at 70 k-points) on 4 vCPUs (AMD EPYC), summing to 35 s.", "r²SCAN+SOC single point with band energies, 4 runs (8 atoms, 75 k-points): from 11 s (bands at 12 k-points) to 26 s (bands at 76 k-points) on 16 vCPUs (AMD EPYC), summing to 79 s.", "BoltzTraP2, band interpolation and Boltzmann transport (8 atoms, 12 bands, 141 irreducible k-points): 10 s on 4 vCPUs (AMD EPYC).", "BoltzTraP2, band interpolation and search for valleys (8 atoms, 12 bands, 141 irreducible k-points): 10 s on 4 vCPUs (AMD EPYC).", "Together these used 26 vCPU-minutes."]}}